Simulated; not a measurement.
{"formula": "RaMnF4", "space_group": "Cmc2_1", "property": "refractive index and optical absorption", "method": {"name": "r²SCAN+U by independent particles, moved to HSE06's gap, without excitons, local fields, phonons or spin–orbit coupling", "program": "dft", "known_error": "We have no test on magnets, and in our tests on 54 other crystals with direct gaps over 1.2 eV, it missed the refractive index measured below the gap by 3% on average."}, "notes": ["In a magnet one shift for all transitions is crude, and those within an ion's own shell, which colour many such crystals, are missing.", "The onsets share the error of HSE06's gap. We have no test on such salts of divalent manganese, and in our tests on ten ionic halides without moments, to which it gave 4 to 6 eV, HSE06 was 1.1 to 2.6 eV narrower than the measured band gap.", "The remaining notes are on the crystal's structure and ground state.", "Nearly all the compounds of Ra from which the hull is built are copies of like elements' compounds, so a missing competing phase is likelier than usual.", "In our tests on five chlorides and bromides, the gap in r²SCAN with a U was up to 1.5 eV too narrow. We have tested no fluoride, whose gap may be several eV too narrow.", "r²SCAN+U can choose the wrong magnetic order, or give one to a crystal that really has none."], "values": {"refractive_index_at_long_wavelengths": 1.54, "electronic_permittivity": 2.38, "refractive_index_at_589_nm": 1.55, "refractive_index_at_589_nm_by_polarisation": {"along a": 1.56, "along b": 1.54, "along c": 1.56}, "birefringence_at_long_wavelengths": 0.014, "birefringence_at_589_nm": 0.015, "abbe_number": 78, "onset_of_direct_absorption_at_1_per_μm_eV": 6.57, "onset_above_band_gap_eV": 1.59, "onset_of_direct_absorption_at_10_per_μm_eV": 7.48, "direct_absorption_at_589_nm_per_μm": 0, "efficiency_of_an_ideal_solar_cell_0.5_μm_thick_by_direct_absorption_percent": 0.0}, "structure": {"cell": {"a": 4.338, "b": 15.08, "c": 6.083}, "sites": [["Ra", "4a", 0, 0.1502, 0], ["Mn", "4a", 0, 0.4137, 0.0399], ["F", "4a", 0, 0.0775, 0.553], ["F", "4a", 0, 0.3005, 0.2414], ["F", "4a", 0, 0.3301, 0.7712], ["F", "4a", 0, 0.4677, 0.3696]], "relaxed_in": "r²SCAN+U (U = 1.7 eV on Mn)", "starting_structure": "a guess, made by putting other elements into another crystal's structure, with its cell estimated from like compounds, by learned potentials and a fit to DFT's volumes"}, "ground_state": {"method": "r²SCAN+U", "program": "dft", "energy_above_hull_meV_per_atom": 0, "magnetic_order": "antiferromagnetic"}, "notes_on_the_results": {"notes": ["Every transition is moved up by 1.05 eV, which makes the least direct gap 4.98 eV, as in HSE06. That is also its band gap, to within 0.02 eV.", "The transition across r²SCAN+U's least direct gap is forbidden or nearly so: its Kane energy 2|p|²/m is under 0.01 eV. The first transition at that point whose mean Kane energy is 1 eV or more lies 3.01 eV higher.", "Direct absorption that is under 1 per μm, but can still matter in a thick piece, begins at the least direct gap of 4.98 eV.", "Some polarisation reaches 1 per μm at 6.22 eV, and at 6.65 eV all of them do, a spread of 0.43 eV. By axis, it is first reached at 6.22 eV along a, 6.64 eV along b and 6.65 eV along c.", "Up to 12 eV, the mean ε₂, smoothed by 0.1 eV, has a peak of 0.58 at 8.2 eV."]}, "run_times": {"this_property": ["HSE06 single point with band energies (24 atoms, 12 k-points, bands at 3 k-points, spin-polarised): 61 s on 32 vCPUs (Intel Xeon).", "r²SCAN+U single point with independent-particle optics, 2 runs (24 atoms, 120 k-points, spin-polarised): 2.0 min (1 k-point for the optics, 85 empty bands) and 56 min (121 empty bands, k·p interpolation between the k-points) on 16 vCPUs (Intel Xeon).", "Together these used 16 vCPU-hours."]}}